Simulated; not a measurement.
{"material": "amorphous Ga₀.₇Ti₀.₃O₁.₆₅ on Ge", "family": "amorphous insulators on silicon, germanium and other cubic channels", "design": {"channel": "Ge", "host": "Ga", "guest": "Ti", "share": 0.3, "nitrogen": 0}, "what": "one cell of amorphous Ga₀.₇Ti₀.₃O₁.₆₅", "formula": "Ga30Ti13O71", "method": "Quenched from the melt with the learned potential PET-MAD, which also gave the vibrations, and relaxed with its cell in r²SCAN (our DFT code). The gap with vibrations is from one snapshot, so its difference from the gap at rest is noisy. A gap is at Γ. It passes over one filled level for every 20 anions, and up to as many empty ones that are spread over fewer than ten atoms. The optical permittivity is from r²SCAN in VASP.", "check_against_measurements": {"summary": "This method failed its check, against internal photoemission from one group on 12 channels and photoemission from seven groups on silicon. Between channels, a change in the insulator's conduction edge over the channel's valence edge was 0.68 eV off (root mean square), where 0.5 was allowed and predicting no change gives 0.70. A change of insulator was 0.69 eV off for electrons, against 0.64, and 0.87 for holes, against 0.92. Without silica, both were about twice as far off as predicting no change. Against internal photoemission, the conduction edges of insulators other than silica lay 0.5 eV too low on silicon, on average, and 0.5 eV too high on germanium. Barriers for holes were 0.7 eV too high on average, and Al₂O₃'s and HfO₂'s on silicon 0.9 to 2.3 eV too high. Nine of the alloy channels weren't compared, SiGe among them. The channel's gap, which the barrier for electrons subtracts, is unchecked, as are the density, the permittivity and the bonds.", "properties": {}}, "caveats": ["By our own rule, a cell is partly crystallised if its cations' strongest Bragg peak is over half a perfect crystal's. Glassy ones have 0.15 to 0.4 of it, and some lie between.", "The hybrid's gaps of these glasses can miss those of real films by about 2 eV either way. Silica's is 9.9 eV against a measured 8.9 (Afanas'ev and Stesmans, 2000)."], "quench_ps": 14.4, "partly_crystallised": false, "density_g_cm3": 4.376, "optical_permittivity_zz": 3.755, "gap_ev": {"r2scan": 3.314, "hse06": 4.485, "dielectric_dependent_pbe0": 5.395, "dielectric_dependent_pbe0_with_vibrations": 5.233}, "cations": {"Ga": {"anions_around": 4.333, "median_bond_angstrom": 1.871}, "Ti": {"anions_around": 5.231, "median_bond_angstrom": 1.941}}, "largest_force_left_ev_angstrom": 0.03, "structure_from_learned_potential": {"lattice_angstrom": [[11.347, 0.0, 0.0], [0.0, 11.347, 0.0], [0.0, 0.0, 11.347]], "sites_fractional": [["O", 0.9493, 0.4539, 0.2138], ["Ga", 0.5137, 0.4795, 0.9148], ["O", 0.6744, 0.3365, 0.4756], ["O", 0.8596, 0.7095, 0.6658], ["Ga", 0.2139, 0.362, 0.4982], ["O", 0.2837, 0.4566, 0.2078], ["Ti", 0.7312, 0.0999, 0.7151], ["Ti", 0.627, 0.5865, 0.1548], ["Ga", 0.2431, 0.6815, 0.5544], ["O", 0.0672, 0.4169, 0.0358], ["O", 0.7658, 0.1656, 0.2666], ["Ga", 0.8143, 0.367, 0.5592], ["O", 0.3968, 0.248, 0.1712], ["Ti", 0.1305, 0.2162, 0.7305], ["O", 0.2532, 0.1071, 0.71], ["Ti", 0.8997, 0.4431, 0.0392], ["Ga", 0.4, 0.2395, 0.9798], ["Ga", 0.0216, 0.1521, 0.4723], ["O", 0.6862, 0.0789, 0.5435], ["Ti", 0.4287, 0.4052, 0.1861], ["O", 0.7945, 0.2592, 0.6968], ["O", 0.8714, 0.4898, 0.8741], ["O", 0.5943, 0.0861, 0.7852], ["O", 0.8789, 0.2297, 0.4853], ["O", 0.2129, 0.871, 0.797], ["Ti", 0.0361, 0.7201, 0.2505], ["O", 0.6217, 0.6767, 0.7495], ["O", 0.762, 0.4811, 0.6744], ["Ti", 0.4327, 0.7113, 0.3599], ["O", 0.8972, 0.8807, 0.4597], ["O", 0.3927, 0.8377, 0.2569], ["Ga", 0.3597, 0.3712, 0.7283], ["O", 0.1383, 0.6189, 0.1734], ["O", 0.1733, 0.5278, 0.5787], ["O", 0.0305, 0.2418, 0.8684], ["O", 0.8786, 0.6888, 0.257], ["O", 0.051, 0.6763, 0.4056], ["Ga", 0.5305, 0.7141, 0.6041], ["Ti", 0.8982, 0.0958, 0.2031], ["O", 0.2972, 0.6572, 0.4027], ["O", 0.4961, 0.1063, 0.391], ["Ga", 0.6862, 0.9023, 0.2], ["Ga", 0.5934, 0.4684, 0.417], ["O", 0.9942, 0.1279, 0.0594], ["Ga", 0.8067, 0.8803, 0.8619], ["Ga", 0.7771, 0.3756, 0.8051], ["Ti", 0.552, 0.9628, 0.5031], ["O", 0.5979, 0.4192, 0.1327], ["O", 0.4194, 0.7681, 0.8912], ["O", 0.5368, 0.6056, 0.4802], ["O", 0.1998, 0.6239, 0.8975], ["Ga", 0.5679, 0.0292, 0.9592], ["O", 0.1195, 0.4276, 0.3768], ["O", 0.8036, 0.9461, 0.7119], ["Ga", 0.1416, 0.7014, 0.0192], ["Ga", 0.3276, 0.6548, 0.8109], ["O", 0.7919, 0.5542, 0.0854], ["O", 0.428, 0.2497, 0.8108], ["O", 0.5618, 0.9802, 0.1204], ["Ga", 0.2471, 0.89, 0.2069], ["Ga", 0.2598, 0.1914, 0.241], ["O", 0.6461, 0.8368, 0.5731], ["Ga", 0.6607, 0.3038, 0.0371], ["Ga", 0.4174, 0.0962, 0.7495], ["O", 0.3076, 0.0394, 0.2198], ["O", 0.2064, 0.3482, 0.7626], ["O", 0.4096, 0.0222, 0.9049], ["O", 0.4187, 0.5109, 0.7885], ["O", 0.9948, 0.7471, 0.0731], ["O", 0.6401, 0.3804, 0.8892], ["Ti", 0.1028, 0.2525, 0.0176], ["O", 0.8015, 0.1101, 0.8702], ["Ga", 0.7326, 0.1813, 0.4225], ["Ga", 0.4702, 0.9982, 0.2571], ["O", 0.6875, 0.7502, 0.1379], ["O", 0.3686, 0.6933, 0.6583], ["O", 0.4533, 0.8204, 0.483], ["O", 0.0048, 0.104, 0.3171], ["O", 0.9427, 0.9264, 0.9271], ["Ga", 0.8083, 0.8438, 0.5817], ["O", 0.7983, 0.7201, 0.9053], ["Ga", 0.5805, 0.7458, 0.8981], ["Ga", 0.0459, 0.5357, 0.4801], ["O", 0.0966, 0.2665, 0.5714], ["Ga", 0.8531, 0.5363, 0.3135], ["O", 0.8912, 0.4901, 0.47], ["Ga", 0.0563, 0.8749, 0.4561], ["O", 0.244, 0.1948, 0.9869], ["O", 0.3683, 0.3415, 0.5659], ["O", 0.8209, 0.307, 0.0415], ["O", 0.1101, 0.8655, 0.2908], ["Ga", 0.8379, 0.713, 0.0752], ["O", 0.0996, 0.0202, 0.5245], ["O", 0.5576, 0.1851, 0.0109], ["Ga", 0.3116, 0.8931, 0.9164], ["O", 0.4778, 0.3758, 0.3499], ["O", 0.651, 0.892, 0.9189], ["O", 0.2678, 0.232, 0.3974], ["O", 0.4102, 0.4016, 0.0094], ["Ti", 0.9548, 0.0796, 0.8932], ["O", 0.1339, 0.2733, 0.187], ["O", 0.8364, 0.9513, 0.1754], ["Ga", 0.1571, 0.9624, 0.6776], ["O", 0.2293, 0.8425, 0.0521], ["O", 0.6044, 0.9238, 0.3372], ["Ga", 0.426, 0.2451, 0.4362], ["O", 0.4891, 0.6004, 0.2334], ["O", 0.0359, 0.0621, 0.7479], ["O", 0.6951, 0.5342, 0.3072], ["Ti", 0.1231, 0.442, 0.2082], ["O", 0.5726, 0.6104, 0.9889], ["O", 0.4553, 0.0199, 0.6118], ["Ti", 0.7852, 0.6205, 0.7643], ["O", 0.1523, 0.8142, 0.5743]]}, "structure_after_r2scan": {"lattice_angstrom": [[11.529, 0.038, 0.175], [0.038, 11.243, -0.102], [0.175, -0.102, 11.273]], "sites_fractional": [["O", 0.951, 0.4637, 0.2148], ["Ga", 0.5188, 0.4752, 0.9134], ["O", 0.6797, 0.3368, 0.4719], ["O", 0.8584, 0.7091, 0.6603], ["Ga", 0.2073, 0.3656, 0.5004], ["O", 0.2812, 0.455, 0.2143], ["Ti", 0.7295, 0.1009, 0.7149], ["Ti", 0.6288, 0.5849, 0.1529], ["Ga", 0.2439, 0.679, 0.5614], ["O", 0.0686, 0.4152, 0.0369], ["O", 0.7683, 0.157, 0.2649], ["Ga", 0.8159, 0.3693, 0.5544], ["O", 0.394, 0.25, 0.1682], ["Ti", 0.1309, 0.2179, 0.7304], ["O", 0.2544, 0.1092, 0.7083], ["Ti", 0.9016, 0.4439, 0.0384], ["Ga", 0.3995, 0.2418, 0.9873], ["Ga", 0.0232, 0.1481, 0.4705], ["O", 0.6871, 0.0788, 0.5424], ["Ti", 0.4268, 0.4127, 0.1887], ["O", 0.7945, 0.2584, 0.6904], ["O", 0.8744, 0.4855, 0.875], ["O", 0.5953, 0.087, 0.7889], ["O", 0.8833, 0.2309, 0.4791], ["O", 0.2183, 0.8766, 0.7964], ["Ti", 0.0323, 0.7245, 0.2457], ["O", 0.6239, 0.6789, 0.748], ["O", 0.7656, 0.4817, 0.6758], ["Ti", 0.4318, 0.7091, 0.3627], ["O", 0.9028, 0.8902, 0.4636], ["O", 0.3921, 0.8375, 0.2616], ["Ga", 0.3578, 0.3684, 0.7305], ["O", 0.1398, 0.6202, 0.1728], ["O", 0.1653, 0.5298, 0.5781], ["O", 0.0304, 0.2428, 0.87], ["O", 0.875, 0.6989, 0.2582], ["O", 0.0446, 0.6828, 0.4042], ["Ga", 0.5328, 0.7134, 0.6029], ["Ti", 0.9003, 0.0859, 0.2012], ["O", 0.2972, 0.6567, 0.4065], ["O", 0.485, 0.1024, 0.3972], ["Ga", 0.683, 0.9058, 0.1963], ["Ga", 0.5945, 0.4641, 0.4135], ["O", 0.9923, 0.126, 0.0584], ["Ga", 0.8046, 0.8801, 0.8619], ["Ga", 0.782, 0.3743, 0.8036], ["Ti", 0.555, 0.9623, 0.5031], ["O", 0.5984, 0.4192, 0.1312], ["O", 0.4201, 0.7659, 0.8928], ["O", 0.5336, 0.6013, 0.4796], ["O", 0.2024, 0.6207, 0.8922], ["Ga", 0.5651, 0.0301, 0.9591], ["O", 0.1139, 0.4288, 0.3779], ["O", 0.8002, 0.9459, 0.7127], ["Ga", 0.1446, 0.6974, 0.0182], ["Ga", 0.3348, 0.649, 0.8127], ["O", 0.793, 0.5567, 0.087], ["O", 0.4259, 0.2499, 0.8142], ["O", 0.5596, 0.9821, 0.1217], ["Ga", 0.2502, 0.8876, 0.2085], ["Ga", 0.2586, 0.1932, 0.2383], ["O", 0.6493, 0.8335, 0.5661], ["Ga", 0.6641, 0.3007, 0.0359], ["Ga", 0.4138, 0.095, 0.754], ["O", 0.3074, 0.0391, 0.2186], ["O", 0.2052, 0.3511, 0.7639], ["O", 0.409, 0.0222, 0.9089], ["O", 0.4253, 0.506, 0.7886], ["O", 0.9956, 0.7396, 0.0703], ["O", 0.6448, 0.3758, 0.8881], ["Ti", 0.1027, 0.2503, 0.0186], ["O", 0.8021, 0.1188, 0.8688], ["Ga", 0.7397, 0.1798, 0.4228], ["Ga", 0.4662, 0.998, 0.2608], ["O", 0.6839, 0.75, 0.1379], ["O", 0.37, 0.6883, 0.6586], ["O", 0.4569, 0.8185, 0.4858], ["O", 0.003, 0.0963, 0.3139], ["O", 0.9364, 0.9282, 0.9262], ["Ga", 0.8074, 0.8441, 0.5788], ["O", 0.8013, 0.72, 0.9058], ["Ga", 0.5785, 0.7456, 0.8996], ["Ga", 0.0415, 0.5423, 0.4791], ["O", 0.0935, 0.2656, 0.5731], ["Ga", 0.85, 0.546, 0.3149], ["O", 0.8888, 0.4966, 0.4691], ["Ga", 0.059, 0.8697, 0.4586], ["O", 0.2442, 0.197, 0.9854], ["O", 0.361, 0.3437, 0.5663], ["O", 0.8212, 0.3099, 0.0474], ["O", 0.1117, 0.8648, 0.2896], ["Ga", 0.8378, 0.7185, 0.0782], ["O", 0.1065, 0.0192, 0.5193], ["O", 0.5572, 0.1871, 0.0113], ["Ga", 0.3118, 0.8924, 0.9167], ["O", 0.4798, 0.3725, 0.3485], ["O", 0.6493, 0.8912, 0.9188], ["O", 0.2646, 0.2378, 0.395], ["O", 0.4117, 0.4074, 0.0127], ["Ti", 0.9519, 0.0822, 0.8908], ["O", 0.132, 0.2727, 0.1882], ["O", 0.8352, 0.9408, 0.1675], ["Ga", 0.1608, 0.9627, 0.6757], ["O", 0.2309, 0.8386, 0.0531], ["O", 0.6031, 0.9265, 0.3367], ["Ga", 0.4185, 0.2462, 0.4359], ["O", 0.4877, 0.5961, 0.2334], ["O", 0.0377, 0.0609, 0.7462], ["O", 0.6948, 0.537, 0.3065], ["Ti", 0.1208, 0.4436, 0.2093], ["O", 0.5765, 0.6084, 0.9869], ["O", 0.4608, 0.0142, 0.6203], ["Ti", 0.7851, 0.6233, 0.763], ["O", 0.1516, 0.8121, 0.5787]]}, "run_times": ["r²SCAN and HSE06 on the channel's crystal in our DFT code (8 atoms): 44 s on 16 vCPUs (Intel Xeon).", "melt, quench and vibrations of the glass with PET-MAD, 6 runs (114 atoms): 1,312 to 3,942 s each on 4 vCPUs (AMD EPYC, Intel Xeon).", "r²SCAN relaxation of the glass in our DFT code, 6 runs (114 atoms): 257 to 960 s each on 16 vCPUs (AMD EPYC, Intel Xeon).", "levels of the glass in our DFT code, once with HSE06 and twice with dielectric-dependent PBE0, 6 runs (114 atoms): 387 to 901 s each on 16 vCPUs (AMD EPYC, Intel Xeon).", "melt and quench of the insulator on the channel with PET-MAD, 10 runs (247 atoms): 592 to 2,670 s each on 16 vCPUs (AMD EPYC, Intel Xeon).", "r²SCAN relaxation of the stack in our DFT code, 10 runs (247 atoms): 220 to 1,071 s each on 16 vCPUs (AMD EPYC, Intel Xeon)."]}